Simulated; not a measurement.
{"material": "amorphous Ge₄₂S₃₅Se₂₃", "family": "infrared chalcogenide glasses", "design": {"base": "Ge", "second": "Se", "second_percent": 23, "third": "S", "third_percent": 35, "fourth": null, "fourth_percent": 0}, "nominal_atomic_percent": {"Ge": 42.0, "S": 35.0, "Se": 23.0}, "method": "One cell of this glass, which learned potentials quenched from the melt and DFT then relaxed. One cell's values scatter about the glass's. The melts were cooled under a load, which was chosen to bring six trial glasses near their measured densities. So fast a quench leaves more disorder than a real glass has, and the composition may really crystallise or unmix. VASP then calculated the cells in r²SCAN+rVV10 at one k-point, without spin. A cell counts as relaxed if no force is over 0.15 eV/Å. A learned potential proposes how the ions follow a strain or a field, and directions in which it slides are pinned. That can leave one cell's modulus a fifth too high. The moduli are Voigt's averages, an upper bound. Neighbours are counted within 0.4 Å of the sum of their covalent radii but not across four-membered rings, and their means are over the atoms. The mean bond length averages each kind of bond's median. The formation energy is from the elements' crystals and molecules, whose runs had their own cutoff and k-meshes, with no correction. The electrons' responses are plain r²SCAN's. The spectrum is of independent electrons on a finer mesh, with the empty bands raised by HSE06's shift. Tauc's line is fitted where α is 100,000 to 400,000 per cm. The index is at 1550 nm, from that spectrum alone. The index leaves out the defects' absorption, below the Tauc gap or under 0.25 eV in r²SCAN. A nearly gapless cell's index can be a fifth from the others'.", "check_against_measurements": {"summary": "Against measurements on chalcogenide films and glasses, this method's mean error, and its root-mean-square error in a change, were: density 3% low and 4% (32 cases, and 1 with no value); Young's modulus 14% low and 20% (32 cases); index 7% high and 11% (18 cases); dielectric constant κ 4% high and 24% (8 cases, and 2 with no value); Tauc gap 22% low and 29% (27 cases). Over amorphous materials of all sorts, they were 1% high and 2% for 50 bond lengths, and 1% high and 13% for 53 coordination numbers. Between like materials the Tauc gap did no better than predicting no change. There were too few cases to judge dielectric constant κ. No formation energy or thermal conductivity was compared.", "properties": {"density": {"bar": "met", "least_change_taken_as_resolved": "10%"}, "Young's modulus": {"bar": "missed, with an error in a change of 20%, against a bar of 13% and 44% for predicting no change", "least_change_taken_as_resolved": "22%"}, "refractive index": {"bar": "missed, with an error in a change of 11%, against a bar of 3.5% and 22% for predicting no change", "least_change_taken_as_resolved": "13%"}, "mean bond length": {"bar": "missed, with an error in a change of 2.7% among films, against a bar of 2% and 22% for predicting no change", "least_change_taken_as_resolved": "4%"}, "mean coordination number": {"bar": "missed, with an error in a change of 13% (15% among films), against a bar of 10% and 69% for predicting no change", "least_change_taken_as_resolved": "17%"}}, "failed": {"Tauc gap, between like materials": "an error in a change of 29%, against a bar of 9% and 24% for predicting no change"}}, "atoms_in_the_cell": {"Ge": 42, "S": 35, "Se": 23}, "density_g_per_cm3": 3.823, "youngs_modulus_gpa": 24.148, "mean_coordination": 2.84, "mean_bond_length_angstrom": 2.344, "formation_energy_ev_per_atom": -0.212, "bulk_modulus_gpa": 18.548, "shear_modulus_gpa": 9.411, "failures": [], "structure_from_the_learned_potential": {"cubic_cell_side_angstrom": 13.697, "positions_angstrom": {"Ge": [[1.251, 5.016, 12.399], [6.544, 0.051, 11.912], [9.689, 10.686, 8.719], [3.802, 12.088, 1.703], [6.337, 11.637, 9.108], [12.857, 3.172, 6.264], [2.623, 7.63, 7.119], [1.732, 7.185, 9.923], [6.512, 13.046, 3.056], [12.35, 11.59, 6.146], [5.672, 9.404, 8.194], [3.851, 6.006, 8.627], [4.612, 13.473, 8.901], [4.855, 1.815, 2.864], [0.533, 5.903, 4.808], [10.058, 4.143, 8.407], [9.89, 11.908, 3.327], [10.942, 5.998, 5.455], [7.599, 2.455, 13.667], [7.96, 3.236, 11.265], [13.619, 1.992, 10.437], [13.151, 7.903, 12.646], [11.508, 3.158, 13.128], [6.796, 2.557, 8.596], [8.433, 6.727, 2.748], [4.008, 5.104, 0.802], [1.622, 13.062, 0.821], [10.57, 8.914, 1.172], [10.248, 1.692, 2.529], [2.109, 1.853, 0.914], [5.601, 7.861, 5.309], [2.373, 3.906, 2.305], [0.092, 11.985, 12.784], [0.79, 11.557, 9.469], [6.459, 4.625, 0.634], [10.202, 9.398, 11.387], [5.964, 7.986, 0.734], [2.762, 8.629, 0.87], [11.952, 13.622, 13.693], [1.067, 0.59, 7.438], [7.159, 6.524, 8.046], [0.696, 10.384, 3.135]], "S": [[0.574, 4.819, 6.745], [12.624, 9.409, 0.498], [0.378, 4.491, 3.066], [6.954, 6.486, 13.136], [10.72, 9.848, 3.225], [4.276, 7.043, 1.988], [9.796, 4.398, 10.603], [11.045, 11.266, 10.453], [13.69, 6.107, 0.194], [3.358, 5.729, 12.434], [4.036, 9.468, 6.633], [0.619, 12.705, 2.758], [12.509, 7.297, 4.599], [8.75, 8.932, 9.743], [7.986, 1.251, 10.022], [0.329, 5.346, 10.434], [7.055, 1.537, 3.174], [7.327, 8.759, 6.825], [4.412, 1.81, 0.685], [0.737, 8.232, 8.127], [6.182, 4.097, 10.073], [1.61, 2.203, 8.789], [8.204, 12.178, 7.962], [9.587, 3.319, 0.907], [1.332, 2.75, 12.625], [6.819, 11.53, 11.229], [11.232, 3.848, 4.834], [5.456, 5.868, 6.562], [5.407, 7.613, 9.542], [0.776, 13.372, 10.991], [6.017, 12.156, 1.083], [8.947, 6.821, 4.933], [7.354, 8.686, 2.363], [11.404, 7.525, 11.322], [7.047, 5.019, 2.805]], "Se": [[11.668, 2.371, 8.164], [3.335, 10.132, 2.976], [4.196, 13.37, 3.857], [8.274, 3.455, 6.986], [12.784, 12.964, 8.134], [3.853, 3.497, 4.127], [10.82, 1.049, 11.96], [2.413, 7.261, 4.724], [2.702, 12.517, 7.679], [0.736, 10.736, 5.624], [4.277, 0.582, 11.042], [12.566, 1.794, 1.453], [7.776, 11.695, 4.45], [0.451, 1.402, 5.293], [11.266, 13.211, 4.748], [4.671, 9.483, 13.2], [10.921, 6.257, 7.805], [9.724, 13.12, 1.227], [1.284, 8.916, 11.627], [10.362, 6.569, 1.403], [8.998, 9.856, 13.368], [5.211, 1.433, 7.285], [10.934, 9.83, 6.888]]}}, "structure_relaxed_by_dft": {"cubic_cell_side_angstrom": 13.752, "positions_angstrom": {"Ge": [[1.266, 5.035, 12.301], [6.908, 13.662, 12.06], [9.812, 10.729, 8.743], [3.851, 12.196, 1.646], [6.479, 11.631, 9.277], [12.714, 3.251, 6.237], [2.676, 7.706, 7.101], [1.821, 7.311, 9.922], [6.541, 13.124, 3.156], [12.475, 11.745, 6.235], [5.723, 9.422, 8.279], [3.87, 6.01, 8.571], [4.619, 13.256, 9.271], [4.813, 1.852, 2.931], [0.445, 5.984, 4.87], [9.961, 4.126, 8.404], [9.934, 11.933, 3.353], [10.842, 6.093, 5.436], [7.502, 2.513, 13.697], [7.879, 3.189, 11.27], [0.151, 1.722, 10.217], [13.24, 7.929, 12.706], [11.525, 3.167, 13.06], [6.743, 2.339, 8.625], [8.396, 6.813, 2.666], [3.955, 5.188, 0.762], [1.607, 13.307, 0.892], [10.644, 8.913, 1.178], [10.229, 1.804, 2.48], [2.097, 2.006, 0.826], [5.823, 7.774, 5.384], [2.298, 4.004, 2.308], [0.123, 12.026, 12.998], [0.657, 11.52, 9.61], [6.407, 4.755, 0.513], [10.297, 9.428, 11.409], [5.922, 8.132, 0.672], [2.692, 8.753, 0.845], [11.995, 13.713, 0.056], [1.431, 0.38, 6.991], [7.169, 6.467, 8.24], [0.669, 10.901, 3.147]], "S": [[0.356, 4.928, 6.811], [12.765, 9.294, 0.652], [0.31, 4.662, 3.049], [6.893, 6.641, 13.093], [10.67, 9.83, 3.238], [4.247, 7.158, 1.912], [9.658, 4.442, 10.61], [11.127, 11.316, 10.501], [0.04, 6.075, 0.106], [3.372, 5.756, 12.404], [4.231, 9.391, 6.542], [1.034, 13.227, 3.02], [12.47, 7.391, 4.645], [8.896, 8.926, 9.731], [8.082, 1.186, 10.069], [0.362, 5.479, 10.355], [7.018, 1.586, 3.258], [7.436, 8.661, 7.004], [4.416, 1.857, 0.739], [0.802, 8.366, 8.103], [6.046, 3.895, 10.083], [1.782, 1.958, 8.709], [8.294, 12.182, 8.02], [9.557, 3.323, 0.773], [1.275, 2.776, 12.566], [7.13, 11.451, 11.365], [11.076, 3.973, 4.811], [5.51, 5.796, 6.661], [5.334, 7.623, 9.613], [0.973, 13.272, 11.221], [6.112, 12.219, 1.168], [8.869, 6.973, 4.851], [7.34, 8.79, 2.289], [11.508, 7.553, 11.363], [7.008, 5.101, 2.705]], "Se": [[11.618, 2.445, 8.182], [3.239, 10.248, 2.945], [4.214, 13.402, 3.867], [8.168, 3.343, 7.01], [13.01, 13.173, 8.091], [3.771, 3.554, 4.144], [10.911, 0.98, 11.987], [2.383, 7.272, 4.724], [2.963, 11.754, 8.563], [0.789, 10.855, 5.622], [4.564, 0.43, 11.418], [12.553, 1.922, 1.424], [7.828, 11.793, 4.544], [0.131, 1.626, 5.137], [11.449, 13.235, 4.636], [4.604, 9.663, 13.231], [10.696, 6.311, 7.792], [9.718, 13.159, 1.273], [1.277, 9.024, 11.681], [10.34, 6.569, 1.361], [9.128, 9.909, 13.408], [5.144, 1.071, 7.472], [11.073, 9.941, 6.897]]}}, "run_times": ["melt and quench on a learned NEP in LAMMPS, and an anneal on PET-MAD-S 1.6, 6 runs (100 atoms): 811 to 1,187 s each on 4 vCPUs (AMD EPYC, Intel Xeon).", "r²SCAN+rVV10 relaxation in VASP, 6 runs (100 atoms): 498 to 3,436 s each on 16 vCPUs (AMD EPYC, Intel Xeon).", "r²SCAN response to a field in VASP, 4 runs (100 atoms): 1,685 to 3,660 s each on 16 vCPUs (AMD EPYC).", "r²SCAN+rVV10 force constants in VASP, 4 runs (100 atoms): 499 to 852 s each on 16 vCPUs (AMD EPYC).", "r²SCAN+rVV10 elastic constants in VASP, 6 runs (100 atoms): 751 to 1,366 s each on 16 vCPUs (AMD EPYC, Intel Xeon).", "HSE06 levels in VASP, 4 runs (100 atoms): 192 to 234 s each on 16 vCPUs (AMD EPYC).", "r²SCAN optical spectrum in VASP, 4 runs (100 atoms): 393 to 690 s each on 16 vCPUs (AMD EPYC, Intel Xeon)."]}